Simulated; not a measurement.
{"formula": "Sc2TeO6", "space_group": "P4_2/mnm", "property": "point defect", "of": {"defect": "Mg on Sc's site"}, "method": {"name": "r²SCAN supercell at one k-point, searched from several starting structures in PBEsol, relaxed in VASP, given its energies by single points in our DFT code, corrected for its size, and set against HSE06's band edges", "program": "VASP 6.6.1 for the supercells' structures, with our DFT code for their energies, our DFT code for the band edges and the permittivity, and pydefect 0.10.1 for the correction", "known_error": "Twenty-four acceptors' levels were 0.26 eV from measured ones on average, and mostly too deep, and localised holes were up to 0.8 eV too deep; formation energies were 0.5 eV off for Schottky and Frenkel pairs, nearly all in halides, and a like calculation of neutral oxygen vacancies was 0.8 eV off. All those tests but the oxygen vacancies' had VASP's energies for the supercells, and not our DFT code's. The cells weren't relaxed again in our DFT code, which would usually change the energies only slightly. A capture's relaxation and emission peak are more sensitive to that."}, "notes": ["Charges from +1 to −1 were calculated, in a supercell of 72 atoms whose images lie 9.5 Å apart. There, at one mean-value k-point, away from Γ, VASP relaxed nine defect structures with PBEsol, and then, with r²SCAN, the best at each charge that the defect held. A relaxation stops, often at its first step in the second functional, once it is predicted to gain under 4 meV more in the first or 8 meV in the second, and that gain is counted. One that runs out of steps may have up to 50 meV left. The size correction (after Kumagai and Oba) uses a static permittivity of 14.7 to 15.6 by axis.", "The remaining notes are on the crystal's structure and ground state.", "The gap in r²SCAN is typically 20 to 30% too narrow, by our tests."], "caution": "Some of these results are doubtful; see the notes after them.", "structure": {"cell": {"a": 4.739, "c": 9.46}, "sites": [["Sc", "4e", 0, 0, 0.3351], ["Te", "2a", 0, 0, 0], ["O", "4f", 0.2889, 0.2889, 0], ["O", "8j", 0.3117, 0.3117, 0.3463]], "relaxed_in": "r²SCAN", "starting_structure": "a calculated one from the Alexandria database"}, "values": {"host_band_gap_eV": 4.35, "stable_charges": [0, -1], "further_charges_may_be_stable": true, "transition_levels": [{"charges": "0/-1", "above_valence_band_eV": 0.79, "below_conduction_band_eV": 3.56, "kind": "hole localised at the defect"}], "formation_energy_with_fermi_level_at_valence_band_top_eV": {"+1": 2.57, "0": 1.61, "-1": 2.4}, "formation_energy_with_fermi_level_in_mid_gap_eV": 0.23, "growth_for_these_energies": {"favours_the_defect": "most", "chemical_potentials_from_elements_at_0_K_eV": {"Mg": -5.21, "Sc": -8.21}, "in_equilibrium_with": ["O₂ gas at 1000 K and 1 bar", "solid Mg₃TeO₆ from the Materials Project", "solid Mg₂Te₃O₈ from the Materials Project"]}, "unpaired_electrons": {"0": 1, "-1": 0}, "capture_of_a_carrier": {"charge_before": 0, "captures": "electron", "zero_phonon_line_eV": 3.56, "relaxation_energy_eV": 1.23, "mean_phonon_energy_meV": 57, "huang_rhys_factor": 21.4, "classical_barrier_to_nonradiative_capture_eV": 1.11, "emission_peak_if_radiative_eV": 2.33, "emission_width_at_300_K_eV": 0.7}}, "ground_state": {"method": "r²SCAN", "program": "our DFT code", "energy_above_hull_meV_per_atom": 11, "magnetic_order": "none"}, "notes_on_the_results": {"notes": ["Aligned by the mean electrostatic potential, HSE06's valence-band top lies 0.79 eV below r²SCAN's, and its conduction-band bottom 0.48 eV above r²SCAN's, whose gap is 3.08 eV with the supercell's settings. These values leave out spin–orbit coupling, which hardly changes the ground state's gap. Unless it is said below, a deep level stays put while those edges move, so its depth changes by that edge's shift.", "The formation energies and levels are from single points in our DFT code with r²SCAN, at the same k-point, on the structures that VASP relaxed: the perfect cell's and the defect's at charges of +1 and −1, and also as the trapped hole distorts it. The elements' energies are our DFT code's too, as the chemical potentials are. The structures, the spins, the orbitals that decide which states count and the relaxation that follows a capture are VASP's. So are r²SCAN's own gap and band edges above, and the energy by which the perfect crystal traps a carrier, which therefore compares only roughly with the energies here.", "At the level (0/−1) the hole is localised on a single O (one with 1 Mg, 1 Sc and 1 Te neighbours). Its energy is taken from the orbital that it empties, in the distorted cell with that orbital filled, since r²SCAN would spread it out, and moves with the valence-band top from r²SCAN to HSE06. It isn't known whether the defect can turn positive, since no starting structure put a second hole into the first one's distortion.", "At a charge of −1, it has 6 O at 2.09 to 2.13 Å, where Sc had 6 O at 2.09 to 2.13 Å. At a charge of 0 the defect has the localised hole. 77% of its orbital is on one O. The O's bond to Te, of 1.90 Å, lengthens by 0.12 Å, its bond to Sc, of 2.07 Å, lengthens by 0.19 Å, and its bond to Mg, of 2.13 Å, lengthens by 0.04 Å.", "At a charge of 0 the defect can capture an electron from the conduction-band bottom, which frees 3.56 eV. The atoms then move, by 2.1 amu^½ Å in mass-weighted distance, and give 1.23 eV to phonons, so the emission peaks at 2.33 eV. Of that relaxation, 0.37 eV is the correction for the cell's size, mostly for the ions' polarisation beyond it. The motion and its forces are only those within the cell. By the forces that set off that motion, the phonons' mean energy is 57 meV, and so the Huang–Rhys factor is 21. That makes the band 0.63 eV wide at half its height in the cold, and 0.70 eV at 300 K. The two states' parabolas cross 1.1 eV up, which is the classical barrier to capture without light. Any error in HSE06's gap passes into these energies. Stiff modes rule the phonons' mean energy, so the Huang–Rhys factor is a lower bound. The electron is taken from its band's edge, though by this method it first traps itself in this crystal, by 0.73 eV, which would lower the zero-phonon line by as much. In our tests in GaN, this method's emission peaks were 0.15 to 0.9 eV too low.", "By this method a hole also traps itself in the perfect crystal, by 0.31 eV, so no more than the rest of its depth binds it to the defect.", "O₂ is taken as no richer than at 1000 K and 1 bar, and all else is at 0 K. With the Fermi level less than 1.95 eV below the conduction-band bottom its energy is below zero, so it would form until it had pushed the Fermi level back.", "Only the nearest neighbours are listed, so longer bonds may be left out. HSE06 often makes so wide a gap too narrow, by a few tenths of an eV or, in the widest, by over 2 eV, so levels may lie further from one edge or both than is given, and one just inside the true gap may be missed. The edges' error also passes into the formation energies of charged states, and of those with a shallow or localised carrier.", "The remaining notes are on the crystal's structure and ground state.", "The crystal lies 11 meV per atom above another structure of this formula, one from the Materials Project in space group P321."]}, "run_times": {"this_property": ["Our DFT code, r²SCAN single point (18 atoms, 75 k-points): 12 s on 4 vCPUs (Intel Xeon).", "Our DFT code, HSE06 single point with band energies (18 atoms, 32 k-points, bands at 1 k-point): 21 s on 16 vCPUs (AMD EPYC).", "Our DFT code, r²SCAN single point with band energies (18 atoms, 108 k-points, bands at 4 k-points): 21 s on 4 vCPUs (Intel Xeon).", "Our DFT code, r²SCAN DFPT Γ-point phonons, permittivity and Born charges with their ground state (18 atoms, 75 k-points, further k-points of its own for the field's response): 21 s on 16 vCPUs (AMD EPYC).", "pydefect, finite-size charge corrections, 16 runs: 1 to 4 s each on 4 vCPUs (AMD EPYC), summing to 38 s.", "Our DFT code, r²SCAN single point, 4 runs (72 atoms, 1 k-point): from 58 s to 71 s (both of those: charged cell) on 4 vCPUs (Intel Xeon), summing to 4.3 min.", "Our DFT code, r²SCAN single point with band energies (18 atoms, 108 k-points, bands at 14 k-points): 35 s on 4 vCPUs (Intel Xeon).", "Its runs, timed or not, include those on the perfect crystal, and any on an element, but not those behind its hull of competing phases."]}}